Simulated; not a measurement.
{"formula": "La3PdGa3Ge2", "space_group": "P-62m", "property": "orbital make-up of the electronic states", "method": {"name": "r²SCAN, with Löwdin's projections of the states", "program": "our DFT code", "known_error": "In our tests on 61 crystals, our DFT code and VASP agreed within 0.05 eV on a centre and 1 point on a share nine times in ten, but another choice of orbitals often changes a share by 10 to 60% of itself, and typically moves a centre by 0.1 eV, or by 0.3 for an early metal's d and 0.7 for a metal's p."}, "notes": ["Our DFT code projects the states on free atoms' orbitals, made orthogonal by Löwdin's method, and our own script averages over energy, so counts and shares are approximate.", "A shell's centre is the mean energy of the middle 80% of its filled states, over all its element's atoms, and its marks are the means around their 10% and 90% points. Its count includes its share of the bonds, so a formally empty shell has one too.", "Energies are from the Fermi level, and states are counted down to −12 eV, or −17 for La 5d, Ga 4s, Ga 4p, Ge 4s and Ge 4p. A shell may have gaps between its marks, so its centre is a mean and needn't be a level. Weight in a distant band can pull a mark far out, and the centre too.", "Densities of states are of both spins, and are converged to about 5%, except beside narrow peaks and in dips. Those at the Fermi level are averaged over about 0.1 eV, so beside a steep edge they take in its tail.", "The rest of the states lies in shells that aren't named, such as most elements' outer s, or in no orbital, as between the atoms. Most metals' empty p shells aren't projected on, so their neighbours' counts and shares take in part of that weight.", "The d shell of La is wide enough to take in part of the neighbours' states, so its weight in the filled states and at the Fermi level can be too high.", "The f shell of La is empty in the free atom, so its count is mixed in from other states, and its weight in the filled states and at the Fermi level depends much on the projection."], "values": {"filled_shells": {"La 5d": {"electrons_per_atom": 2.1, "centre_eV": -2.47, "lower_mark_eV": -7.4, "upper_mark_eV": -0.4}, "La 4f": {"electrons_per_atom": 0.2, "centre_eV": -1.86, "lower_mark_eV": -5.0, "upper_mark_eV": -0.3}, "Pd 4d": {"electrons_per_atom": 9.1, "centre_eV": -3.6, "lower_mark_eV": -4.7, "upper_mark_eV": -2.6}, "Ga 4s": {"electrons_per_atom": 1.2, "centre_eV": -6.23, "lower_mark_eV": -8.9, "upper_mark_eV": -1.8}, "Ga 4p": {"electrons_per_atom": 2.0, "centre_eV": -2.87, "lower_mark_eV": -7.5, "upper_mark_eV": -0.7}, "Ge 4s": {"electrons_per_atom": 1.3, "centre_eV": -8.31, "lower_mark_eV": -9.2, "upper_mark_eV": -4.8}, "Ge 4p": {"electrons_per_atom": 2.7, "centre_eV": -2.24, "lower_mark_eV": -4.9, "upper_mark_eV": -1.0}}, "states_at_the_fermi_level_per_eV_per_atom": 0.4, "mean_states_per_eV_per_atom_in_ranges_from_the_fermi_level": {"−1.5 to 0 eV": 0.49, "−0.3 to 0 eV": 0.42, "0 to 0.3 eV": 0.47, "0 to 1.5 eV": 0.65}, "shares_at_the_fermi_level_percent": {"La 5d": 50, "Ga 4p": 20, "Ge 4p": 8, "Pd 4d": 7, "La 4f": 5, "Ga 4s": 4, "Ge 4s": 1, "the rest": 4}, "states_at_the_fermi_level_per_eV_per_atom_of_its_element": {"La 5d": 0.6, "La 4f": 0.064, "Pd 4d": 0.25, "Ga 4s": 0.049, "Ga 4p": 0.24, "Ge 4s": 0.026, "Ge 4p": 0.14}}, "structure": {"cell": {"a": 7.329, "c": 4.409}, "sites": [["La", "3f", 0.4087, 0, 0], ["Pd", "1a", 0, 0, 0], ["Ga", "3g", 0.7763, 0, 0.5], ["Ge", "2d", "1/3", "2/3", 0.5]], "relaxed_in": "r²SCAN", "starting_structure": "a calculated one from the Alexandria database"}, "ground_state": {"method": "r²SCAN", "program": "our DFT code", "energy_above_hull_meV_per_atom": 91, "magnetic_order": "none"}, "notes_on_the_results": {"notes": ["Within 1.5 eV of the Fermi level the density of states, per eV and atom and averaged over about 0.1 eV, is highest (1.09) at +1.45 eV. Within 1.5 eV of the Fermi level it is lowest (0.32) at −0.45 eV."]}, "run_times": {"this_property": ["Our DFT code, r²SCAN single point with density of states (9 atoms, 288 k-points, 1,815-point k-mesh for the density of states): 27 s on 16 vCPUs (AMD EPYC)."]}}